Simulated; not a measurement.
{"formula": "BaCaTe2", "space_group": "R3m", "property": "spin–orbit splittings at the band edges", "method": {"name": "r²SCAN with spin–orbit coupling", "program": "dft", "known_error": "In our tests on 11 semiconductors with no atom heavier than tellurium, r²SCAN's split-off energies were typically 5% under the measured ones (in Carrier and Wei, arXiv:cond-mat/0403409), while its gaps are usually too narrow, and its spin splittings have had only one test against measurement (Sakano et al., arXiv:1205.3005)."}, "notes": ["The bands, and so the gap, were made self-consistent with spin–orbit coupling, with no atom moved.", "Coordinates of k are in the reciprocal axes of the conventional cell.", "The remaining notes are on the crystal's structure and ground state.", "The gap in r²SCAN+rVV10 is typically 20 to 30% too narrow, by our tests.", "With spin–orbit coupling a gap in r²SCAN+rVV10 is usually too narrow, so it needn't be nearer the real one than the gap without."], "caution": "Some of these results are doubtful; see the notes after them.", "structure": {"cell": {"a": 4.621, "c": 24.17}, "sites": [["Ba", "3a", 0, 0, 0], ["Ca", "3a", 0, 0, 0.1692], ["Te", "3a", 0, 0, 0.5757], ["Te", "3a", 0, 0, 0.7603]], "relaxed_in": "r²SCAN+rVV10", "starting_structure": "a calculated one from the Alexandria database"}, "values": {"r²SCAN_gap_without_the_coupling_eV": 1.9, "r²SCAN_gap_with_the_coupling_eV": 1.74, "valence_top_at": "Γ", "conduction_bottom_at": "zone-boundary point k = (0, 0.5, 1)", "valence_spin_splitting_meV": 0, "valence_spin_splitting_coefficient_α_eV_Å": "under 0.05", "conduction_spin_splitting_meV": 0, "conduction_spin_splitting_coefficient_α_eV_Å": 0.11}, "ground_state": {"method": "r²SCAN+rVV10", "program": "dft", "energy_above_hull_meV_per_atom": 80, "magnetic_order": "none"}, "notes_on_the_results": {"notes": ["Without the coupling, the valence edge at Γ has three levels within 348 meV. With it, the second pair of levels there lies 287 meV lower than the first, and the third 816 meV lower. The closest fit to one threefold level has a split-off energy of 619 meV. That doesn't count as a value, since levels so far apart may be unrelated, and fit by chance.", "Without the coupling, the conduction edge isn't a threefold level that lies clear of the other bands, so it gets no split-off energy.", "Spins at the valence edge: the band's two branches lie within 1 meV of each other. Near Γ they have no splitting that is linear in k, or one with a coefficient under 0.05 eV Å. The fit gives about 0.019, which is too small to be resolved here.", "Spins at the conduction edge: the band's two branches lie within 1 meV of each other. Near the zone-boundary point k = (0, 0.5, 1) they part by 2αk, with a linear coefficient α of 0.11 eV Å along [1 0 0] and next to nothing across it. The spins keep mostly to one axis, roughly along [2 3 1]. Their component along it makes up 99% of their squared length, with each direction of k weighted by its splitting squared. The points that are equivalent to it, or nearly, have other axes, and over them all the share is 79%. Rashba's pattern makes up 56% of the spins' squared length, with the same weights.", "The remaining notes are on the crystal's structure and ground state.", "Another structure of this formula, one from Alexandria in space group R-3m, lies 55 meV per atom below the crystal."]}, "run_times": {"this_property": ["r²SCAN single point, 2 runs (4 atoms): 3 s (64 k-points) and 5 s (256 k-points) on 4 vCPUs (Intel Xeon).", "r²SCAN single point with band energies, 2 runs (4 atoms, 64 k-points): 5 s (bands at 9 k-points) and 11 s (bands at 48 k-points) on 4 vCPUs (Intel Xeon).", "r²SCAN+SOC single point with band energies (4 atoms, 64 k-points, with a search for the band edges over many further k-points): 20 s on 16 vCPUs (AMD EPYC).", "Together these used 6.9 vCPU-minutes."]}}